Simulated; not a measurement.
{"formula": "C28H32N6", "space_group": "P-1", "property": "band gap under pressure", "method": {"name": "r²SCAN+rVV10, from cells of slightly less and more volume with the shape and atoms relaxed, at 0 K", "program": "dft", "known_error": "In our tests of r²SCAN on nine mostly stiff crystals without moments, the gap's dE/d ln V was on average 1.0 eV from the measured one and its dE/dP 7 meV per GPa, though a soft crystal's error per GPa can be many times that."}, "notes": ["Its molecules, chains or layers are only weakly bound to one another, so the modulus, and any slope per GPa, is rough.", "The remaining notes are on the crystal's structure and ground state.", "In a crystal of molecules, the gap in r²SCAN+rVV10 was typically 35 to 45% narrower than by G₀W₀ in our tests."], "values": {"gap_slope_with_pressure_meV_per_GPa": -115, "gap_slope_with_log_volume_eV": 1.28, "least_direct_gap_slope_with_log_volume_eV": 1.2, "hydrostatic_bulk_modulus_GPa": 11.2}, "structure": {"cell": {"a": 6.132, "b": 9.138, "c": 11.513, "alpha": 101.73, "beta": 94.87, "gamma": 108.15}, "sites": [["C", "2i", 0.0029, 0.447, 0.1356], ["C", "2i", 0.0267, 0.9008, 0.7384], ["C", "2i", 0.0455, 0.1043, 0.6472], ["C", "2i", 0.0592, 0.333, 0.057], ["C", "2i", 0.1245, 0.5059, 0.4928], ["C", "2i", 0.1184, 0.7869, 0.0248], ["C", "2i", 0.1919, 0.2409, 0.6029], ["C", "2i", 0.1942, 0.9287, 0.3608], ["C", "2i", 0.2119, 0.1396, 0.2649], ["C", "2i", 0.2288, 0.5607, 0.8714], ["C", "2i", 0.2722, 0.5198, 0.61], ["C", "2i", 0.2949, 0.4338, 0.7921], ["C", "2i", 0.3251, 0.0525, 0.3167], ["C", "2i", 0.3441, 0.7859, 0.0252], ["H", "2i", 0.0822, 0.8791, 0.0873], ["H", "2i", 0.1209, 0.8357, 0.7786], ["H", "2i", 0.1239, 0.4042, 0.4231], ["H", "2i", 0.134, 0.5434, 0.2011], ["H", "2i", 0.1279, 0.2238, 0.5078], ["H", "2i", 0.2064, 0.6105, 0.4594], ["H", "2i", 0.2383, 0.3366, 0.0577], ["H", "2i", 0.2464, 0.3278, 0.8279], ["H", "2i", 0.2752, 0.8567, 0.4006], ["H", "2i", 0.283, 0.63, 0.673], ["H", "2i", 0.3052, 0.2348, 0.2263], ["H", "2i", 0.3722, 0.2402, 0.61], ["H", "2i", 0.4522, 0.5306, 0.5957], ["H", "2i", 0.4857, 0.4733, 0.798], ["H", "2i", 0.4875, 0.8767, 0.0885], ["H", "2i", 0.5108, 0.0767, 0.321], ["N", "2i", 0.1545, 0.0195, 0.6955], ["N", "2i", 0.1775, 0.3911, 0.6685], ["N", "2i", 0.3998, 0.6755, 0.95]], "relaxed_in": "r²SCAN+rVV10", "starting_structure": "a measured one from the Crystallography Open Database"}, "ground_state": {"method": "r²SCAN+rVV10", "program": "dft", "energy_above_hull_meV_per_atom": 179, "band_gap_eV": 3.43, "magnetic_order": "none"}, "notes_on_the_results": {"notes": ["With 2% less and more volume (steps of 0.02 in ln V), and the shape and atoms relaxed, the pressure changes by +0.24 and −0.20 GPa, which is a bulk modulus of 11.2 GPa. Each 1% of volume changes a by 0.30%, b by 0.25% and c by 0.39%, and the angles too.", "The r²SCAN+rVV10 gap changes by −27 meV when squeezed and by +24 meV when stretched, so dE/d ln V is 1.28 eV and dE/dP is −114.6 meV per GPa.", "The least direct gap changes by −25 meV when squeezed and by +23 meV when stretched, so its dE/d ln V is 1.20 eV and its dE/dP is −107.8 meV per GPa."]}, "run_times": {"this_property": ["r²SCAN+rVV10 relaxation in a fixed cell, 11 runs (66 atoms, 72 k-points): from 29 s (1 step) to 2.5 min (11 steps) on 16 vCPUs, summing to 18 min.", "r²SCAN+rVV10 single point with band energies, 3 runs (66 atoms, 24 k-points): from 29 s (bands at 46 k-points) to 45 s (bands at 39 k-points) on 16 vCPUs (Intel Xeon), summing to 1.8 min.", "Together these used 5.3 vCPU-hours."]}}